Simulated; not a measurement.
{"subject": "Segregation of Ag in place of Ti to the (011) twin boundary of TiSi2 (C54)", "series": ["Guests in place of Ti at the (011) twin boundary of TiSi2 (C54), in which the guest changes", "Ag in place of Ti at the grain boundaries of TiSi2 (C54), in which the boundary changes"], "method": "Plane-wave PAW r²SCAN, at a cutoff of 420 eV, with no spin–orbit coupling, zero-point energy or entropy. The periodic cell has 192 sites and one guest for every 1.13 nm² of the boundary, 11.2 Å from its images. Its size is fixed, and its second boundary, whose atoms are held, is 12.0 Å away. The learned potential PET-MAD proposed forms at the boundary from 24 starts. r²SCAN relaxed 2 of those forms, mostly the likeliest to be lowest. The perfect crystal, in a cell of 96 sites, was searched likewise. Throughout, the perfect crystal included, the guest replaces one Ti atom. It may prefer another sort of site, which isn't compared here. A guest beside a vacancy wasn't tried, and a large one may lie lower there. Relaxations ran to 0.015 eV/Å, looser than the program's default, on 4 k-points with a Gaussian smearing of 0.25 eV. Each energy is a single point on 22 k-points, at a smearing of 0.15 eV, with a search for lower electronic states, extrapolated to no smearing. In those the program solves a few k-points and interpolates to the rest, which isn't its default, and the search's trials take a coarser mesh. The other cells' meshes are about as dense. The other methods are such single points on r²SCAN's lowest structures, scaled to their own volume of TiSi2: PBEsol (330 eV, lengths × 0.996) and RPBE (330 eV, lengths × 1.0114). Neighbours are an element's atoms up to 1.25 times as far as its nearest. A segregation energy is a form's energy less that of the guest's lowest form in the perfect crystal, so a negative one means that the boundary binds it. Whether the guest would dissolve or precipitate isn't tested.", "known_errors": "In our tests on 6 cases in conducting compounds, twice the area moved the lowest segregation energy by 0.03 eV on average (3% of the mean size, and at most 0.05 eV), and the change in the work of separation by 0.02 eV on average (2% of the mean size, and at most 0.03 eV). Harder searches on other potentials found a form over 0.05 eV lower, in the bulk or at the boundary, in 1 of 20 random cases, and on the faces in 1 of 20. The wider cells were of NiAl, RuAl and TiN, the searches were in those, ZrN and TaN, and neither had a silicide or an antisite.", "lab_check": "Too few measurements could be compared to pass or fail our segregation energies in conducting compounds. Against the only one, a loosely measured free energy in NiAl, r²SCAN bound the guest too strongly, by 438% of the measured size.", "clean_boundary": {"method": "r²SCAN", "crystal": "C54", "disorientation_deg": 88.03, "energy_J_m2": 0.273, "excess_volume_A": 0.12, "work_of_separation_J_m2": 3.71, "roomiest_hole_radius_A": 2.19, "roomiest_hole_radius_in_the_bulk_A": 1.74, "repeat_in_coincidence_cells": 1, "found_by": "A search of 1,394 trials on interatomic potentials, ranked by the learned PET-MAD, varied the grains' slide, the boundary's number of atoms and its repeat, at the crystal's composition. r²SCAN relaxed the lowest candidates, and this is the lowest of those that ended soundly, or the simplest that ties with it."}, "in_the_perfect_crystal": [{"form": "in place of Ti", "r²SCAN": {"site_without_the_guest": {"neighbours": "10 Si at a mean 2.67 Å and 4 Ti at a mean 3.19 Å", "Voronoi_volume_A3": 14.0}, "guest_to_neighbours_A": {"Si": [2.63, 2.63, 2.63, 2.63, 2.88, 2.89, 2.89, 2.89, 2.95, 2.95], "Ti": [3.2, 3.2, 3.2, 3.21]}, "guest_Voronoi_volume_A3": 15.8, "largest_move_of_the_host_A": 0.17, "guest_Bader_charge_e": -0.28}}], "at_the_boundary": [{"form": "in place of Ti, on the plane (the roomiest site)", "such_places_per_nm2": 7.07, "r²SCAN": {"site_without_the_guest": {"neighbours": "10 Si at a mean 2.71 Å and 4 Ti at a mean 3.23 Å", "Voronoi_volume_A3": 15.1}, "guest_to_neighbours_A": {"Si": [2.74, 2.74, 2.76, 2.76, 2.82, 2.82, 2.83, 2.83, 2.88, 2.88], "Ti": [3.08, 3.26, 3.26, 3.44]}, "guest_Voronoi_volume_A3": 16.7, "largest_move_of_the_host_A": 0.16, "guest_Bader_charge_e": -0.16, "segregation_energy_eV": -0.53}}, {"form": "in place of Ti, 3.0 Å from the plane (the tightest site)", "such_places_per_nm2": 14.13, "r²SCAN": {"site_without_the_guest": {"neighbours": "10 Si at a mean 2.66 Å and 4 Ti at a mean 3.21 Å", "Voronoi_volume_A3": 13.9}, "guest_to_neighbours_A": {"Si": [2.59, 2.6, 2.6, 2.68, 2.78, 2.84, 2.88, 2.91, 2.94, 2.98], "Ti": [3.07, 3.23, 3.24, 3.34]}, "guest_Voronoi_volume_A3": 15.5, "largest_move_of_the_host_A": 0.18, "guest_Bader_charge_e": -0.28, "segregation_energy_eV": 0.25}}], "lowest_form": {"segregation_energy_eV": {"r²SCAN": -0.53, "PBEsol": -0.47, "RPBE": -0.49}, "agreement": "The methods agree on the sign. In r²SCAN, PBEsol and RPBE the boundary binds the guest. They span 0.06 eV, or 11% of the largest."}, "cohesion": {"method": "The cell is parted at the weakest cut that was found for the clean boundary (others may be as weak) by 13 Å of vacuum, with a dipole correction, and relaxed. The change in the work of separation is the guest's energy on the faces less that in its lowest form at the boundary (Rice and Wang's measure), so a positive one strengthens it and a negative one embrittles it. This is ideal brittle parting, with no plasticity, and it matters only as far as the guest gathers there. r²SCAN relaxed 3 of the potential's forms on the faces.", "lab_check": "Too few measurements could be compared to pass or fail our changes to cohesion in conducting compounds. r²SCAN had the right sign for 0 of 2 guests that mechanical tests find to strengthen NiAl's boundaries, or for 2 of 2 with the guest left where the cut finds it. No other compound was checked.", "doubts": ["Some of these results are doubtful; see the notes after them."], "with_the_guest_in_its_lowest_form_on_or_just_under_either_face": {"form": "in place of Ti, 1.4 Å beneath the outermost plane of a face, though open to the vacuum", "r²SCAN": {"site_without_the_guest": {"neighbours": "6 Si at a mean 2.64 Å and 3 Ti at a mean 3.21 Å"}, "guest_to_neighbours_A": {"Si": [2.62, 2.66, 2.68, 2.69, 2.7, 2.72], "Ti": [3.13, 3.16, 3.37]}, "largest_move_of_the_host_A": 0.19, "guest_Bader_charge_e": -0.21, "change_in_work_function_eV": 0.09, "segregation_energy_eV": -2.41}, "change_in_work_of_separation_eV_per_guest": {"r²SCAN": -1.88, "PBEsol": -1.83, "RPBE": -1.82}, "at_this_coverage": {"r²SCAN": {"J_m2": -0.27, "percent_of_the_clean_work": -7.2}}, "agreement": "The methods agree on the sign. In r²SCAN, PBEsol and RPBE it lowers the work of separation of the boundary. They span 0.06 eV, or 3% of the largest."}, "with_the_guest_left_where_that_cut_finds_it": {"form": "in place of Ti, 1.4 Å beneath the outermost plane of a face, though open to the vacuum", "r²SCAN": {"site_without_the_guest": {"neighbours": "6 Si at a mean 2.64 Å and 3 Ti at a mean 3.21 Å"}, "guest_to_neighbours_A": {"Si": [2.62, 2.66, 2.68, 2.69, 2.7, 2.72], "Ti": [3.13, 3.16, 3.37]}, "largest_move_of_the_host_A": 0.21, "guest_Bader_charge_e": -0.22, "change_in_work_function_eV": 0.1, "segregation_energy_eV": -2.4}, "change_in_work_of_separation_eV_per_guest": {"r²SCAN": -1.86, "PBEsol": -1.82, "RPBE": -1.81}, "at_this_coverage": {"r²SCAN": {"J_m2": -0.26, "percent_of_the_clean_work": -7.1}}, "agreement": "The methods agree on the sign. In r²SCAN, PBEsol and RPBE it lowers the work of this parting, which isn't the easiest. They span 0.05 eV, or 3% of the largest."}, "notes_on_the_results": {"doubts": ["Relaxed again without the guest, the host of the lowest form on the faces ends in another form, 0.14 eV below the clean parted cell in r²SCAN. The guest's energies there count from that host. If it takes that form only once the guest has gone, they're too high by as much.", "Relaxed again without the guest, the host of the form that the cut leaves ends in another form, 0.18 eV below the clean parted cell in r²SCAN. The guest's energies there count from that host. If it takes that form only once the guest has gone, they're too high by as much."]}}, "structure": {"about": "The lowest form at the boundary, relaxed in r²SCAN, in Å, from the guest outwards. The boundary is normal to z.", "cell": [[9.558, 5.923, 0.0], [-9.558, 5.923, 0.0], [0.0, 0.0, 23.911]], "atoms": "Ag 0.00 0.00 0.00; Si 1.23 1.28 -2.09; Si 1.23 1.28 2.10; Si 0.04 -1.79 -2.10; Si 0.04 -1.79 2.10; Si -1.08 2.34 -1.15; Si -1.07 2.34 1.15; Si -2.46 -0.75 -1.19; Si -2.45 -0.75 1.19; Si 2.51 -0.82 -1.16; Si 2.51 -0.82 1.16; Ti 1.28 -2.81 0.00; Ti -1.13 0.34 -3.03; Ti -1.13 0.34 3.04; Ti 1.24 3.21 0.00; Si -1.16 -3.69 1.15; Si -1.16 -3.70 -1.14; Si 1.23 -0.56 -3.95; Si 1.23 -0.56 3.96; Si -3.52 1.30 -1.99; Si -3.52 1.30 1.99; Si 3.62 2.25 -1.15; Si 3.63 2.25 1.15; Ti -3.50 -2.75 0.00; Ti -2.36 -2.62 -3.04; Ti -2.36 -2.62 3.04; Si 0.04 2.41 -3.99; Si 0.04 2.41 3.99; Ti 2.42 -2.63 -3.04; Ti 2.42 -2.63 3.05; Ti -3.49 3.15 0.00; Ti 3.62 0.36 -3.00; Ti 3.62 0.36 3.00; Si 0.06 4.27 -2.03; Si 0.05 4.27 2.03; Ti -4.76 0.23 0.00; Ti 4.78 0.21 0.00; Ti -2.35 3.32 -3.03; Ti -2.35 3.32 3.04; Ti 2.42 3.33 -3.04; Ti 2.41 3.33 3.04; Si 1.24 -4.66 -2.00; Si 1.24 -4.66 2.00; Si 0.05 -3.55 -4.00; Si 0.05 -3.55 4.00; Si -3.55 -0.57 -3.98; Si -3.55 -0.58 3.98; Si -1.15 -1.59 -5.03; Si -1.15 -1.59 5.04; Si -4.75 -1.69 -2.00; Si -4.75 -1.69 2.01; Si 4.83 -1.69 2.01; Si 4.83 -1.69 -2.01; Ti 0.01 -5.71 0.00; Si -2.35 1.38 -5.02; Si -2.35 1.38 5.03; Si 2.42 1.38 -5.03; Si 2.42 1.38 5.03; Ti 0.04 0.45 -5.96; Ti 0.04 0.45 5.97; Si 3.63 -1.59 -5.03; Si 3.63 -1.59 5.03; Si -5.92 2.24 -1.15; Si -5.92 2.24 1.16; Si 6.02 1.27 -2.00; Si 6.02 1.27 2.00; Ti 1.24 -2.51 -5.99; Ti 1.24 -2.51 5.99; Si -4.73 2.39 -3.98; Si -4.73 2.38 3.99; Ti -5.92 0.36 -3.03; Ti -5.92 0.36 3.03; Si 4.82 2.39 -3.98; Si 4.82 2.39 3.98; Si -1.16 4.34 -5.03; Si -1.16 4.34 5.04; Ti 1.24 3.42 -5.99; Ti 1.24 3.42 5.99; Si 6.00 -0.57 -3.98; Si 6.00 -0.57 3.98; Si -7.13 -0.72 -1.15; Si -7.13 -0.72 1.16; Si 7.21 -0.73 -1.15; Si 7.21 -0.73 1.16; Si -2.35 -0.47 -6.94; Si -2.35 -0.47 6.94; Si 2.42 -0.46 -6.93; Si 2.42 -0.46 6.93; Ti -3.55 -2.50 -5.98; Ti -3.55 -2.50 5.98; Si -1.15 2.50 -6.93; Si -1.15 2.50 6.94; Ti -4.73 0.45 -5.98; Ti -4.73 0.45 5.98; Ti 4.81 0.45 -5.98; Ti 4.81 0.45 5.99; Ti -3.54 3.42 -5.97; Ti -3.54 3.42 5.98; Si -1.15 -3.43 -6.94; Si -1.15 -3.43 6.94; Si -5.93 -1.59 -5.03; Si -5.93 -1.59 5.04; Ti 0.04 -5.47 -5.99; Ti 0.04 -5.47 5.99; Si 0.05 -1.48 -7.98; Si 0.05 -1.48 7.98; Si 1.22 1.48 -7.98; Si 1.22 1.48 7.98; Si 3.63 2.50 -6.94; Si 3.63 2.50 6.94; Si 3.63 -3.43 -6.94; Si 3.63 -3.43 6.94; Si -7.13 1.37 -5.03; Si -7.13 1.37 5.03; Si -3.55 1.49 -7.98; Si -3.55 1.49 7.98; Si 7.20 1.38 -5.03; Si 7.20 1.38 5.04; Ti 8.40 0.36 -3.04; Ti 8.40 0.37 3.04; Ti -1.14 0.55 -8.93; Ti -1.14 0.55 8.93; Si 0.05 4.44 -7.98; Si 0.05 4.44 7.98; Si 1.23 -4.44 -7.98; Si 1.23 -4.44 7.98; Si -8.32 -0.57 -4.00; Si -8.32 -0.57 4.01; Si -4.73 -1.48 -7.98; Si -4.73 -1.48 7.98; Si 4.83 -1.48 -7.98; Si 4.83 -1.48 7.98; Ti -2.36 -2.41 -8.93; Ti -2.36 -2.41 8.93; Ti 2.42 -2.41 -8.93; Ti 2.42 -2.41 8.93; Ti 3.64 0.55 -8.92; Ti 3.64 0.55 8.93; Ti -2.36 3.51 -8.93; Ti -2.36 3.51 8.93; Ti 2.42 3.51 -8.93; Ti 2.42 3.51 8.93; Si -7.13 -0.47 -6.94; Si -7.13 -0.46 6.94; Si 7.20 -0.47 -6.94; Si 7.20 -0.47 6.94; Si 1.24 -0.37 -9.96; Si 1.24 -0.37 9.96; Si 6.00 1.49 -7.98; Si 6.00 1.49 7.98; Si 0.04 2.59 -9.96; Si 0.04 2.59 9.96; Si 0.04 -3.33 -9.96; Si 0.04 -3.33 9.96; Si -3.54 -0.37 -9.96; Si -3.54 -0.37 9.96; Ti -5.92 0.55 -8.93; Ti -5.92 0.55 8.93; Si -1.14 -1.33 -10.80; Si -1.14 -1.33 10.80; Si -2.36 1.63 -10.80; Si -2.36 1.63 10.80; Si 2.42 1.63 -10.80; Si 2.42 1.63 10.80; Si -4.74 2.59 -9.96; Si -4.74 2.59 9.96; Si 4.81 2.59 -9.96; Si 4.81 2.59 9.96; Si 3.64 -1.33 -10.80; Si 3.64 -1.33 10.80; Si 6.02 -0.37 -9.96; Si 6.02 -0.37 9.96; Si -1.14 4.59 -10.80; Si -1.14 4.59 10.80; Si -2.36 -4.30 -10.80; Si -2.36 -4.30 10.80; Si 2.42 -4.30 -10.80; Si 2.42 -4.30 10.80; Ti 0.00 0.69 -11.95; Ti 1.28 -2.27 -11.95; Ti 8.42 0.55 -8.93; Ti 8.42 0.55 8.93; Si -5.92 -1.33 -10.80; Si -5.92 -1.33 10.80; Ti 1.28 3.65 -11.95; Ti -3.50 -2.27 -11.95; Ti -4.78 0.69 -11.95; Ti 4.78 0.69 -11.95; Ti -3.50 3.65 -11.95; Si -8.31 -0.37 -9.96; Si -8.31 -0.37 9.96; Ti 0.00 -5.23 -11.95"}, "run_times": ["relaxations with the learned potential PET-MAD, which propose the guest's sites, 3 runs (96 to 192 atoms): 31 to 252 s each on 16 vCPUs (AMD EPYC, Intel Xeon).", "r²SCAN relaxation, 12 runs (96 to 192 atoms): 57 to 1,083 s each on 8 vCPUs (AMD EPYC, Intel Xeon).", "r²SCAN single point, with a search for lower electronic states, in the DFT code, 2 runs (96 atoms): 456 to 509 s each on 8 vCPUs (AMD EPYC).", "PBEsol stresses of the perfect crystal, for its lattice, in the DFT code (6 atoms): 76 s on 16 vCPUs (AMD EPYC).", "PBEsol single point, with a search for lower electronic states, in the DFT code, 2 runs (96 atoms): 123 to 195 s each on 8 vCPUs (AMD EPYC).", "RPBE stresses of the perfect crystal, for its lattice, in the DFT code (6 atoms): 59 s on 16 vCPUs (AMD EPYC).", "RPBE single point, with a search for lower electronic states, in the DFT code, 2 runs (96 atoms): 135 to 163 s each on 8 vCPUs (AMD EPYC).", "r²SCAN single point, with a search for lower electronic states, in the DFT code, 8 runs (192 atoms): 32 to 70 s each on one H200.", "PBEsol single point, with a search for lower electronic states, in the DFT code, 7 runs (192 atoms): 20 to 39 s each on one H200.", "RPBE single point, with a search for lower electronic states, in the DFT code, 7 runs (192 atoms): 25 to 34 s each on one H200."]}